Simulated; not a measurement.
{"formula": "Ba3Ta2Se9", "space_group": "P2_1/c", "property": "effective masses", "method": {"name": "r²SCAN+rVV10 without spin–orbit coupling or phonons, as the bare bands' conductivity masses, averaged over each edge's carriers at 300 K", "program": "The DFT code and BoltzTraP2 26.3.1", "known_error": "In our tests against HSE06 with spin–orbit coupling, r²SCAN's mean masses were 8% off for the electrons of 12 semiconductors and 13% off for the holes of nine, which were mostly too light."}, "notes": ["A carrier's mass is the harmonic mean over directions.", "The distance to the next band is the least at one k-point, among the states within 0.1 eV of the edge.", "Spin–orbit coupling on its heavy atoms can change the masses markedly.", "Coordinates of k are in the reciprocal axes of the conventional cell.", "The remaining notes are on the crystal's structure and ground state.", "The gap in r²SCAN+rVV10 is typically 20 to 30% too narrow, by our tests."], "caution": "Some of these results are doubtful; see the notes after them.", "values": {"electron_mass_mₑ": 1.2, "electron_masses_by_direction_mₑ": {"along b": 0.86, "at 22° from a": 1.3, "at 6° from [101]": 2.1}, "electron_density_of_states_mass_mₑ": 1.6, "effective_density_of_conduction_states_at_300_K_per_cm3": 5.2e+19, "conduction_bottom_at": "Γ", "distance_to_the_next_conduction_band_eV": 0.0, "hole_mass_mₑ": 1.3, "hole_masses_by_direction_mₑ": {"at 3° from the normal to the bc plane": 0.78, "along b": 1.5, "at 3° from c": 3.3}, "hole_density_of_states_mass_mₑ": 1.7, "effective_density_of_valence_states_at_300_K_per_cm3": 5.5e+19, "valence_top_at": "Γ", "distance_to_the_next_valence_band_eV": 0.0}, "structure": {"cell": {"a": 7.366, "b": 12.394, "c": 17.605, "beta": 97.38}, "sites": [["Ba", "4e", 0.2381, 0.0871, 0.0848], ["Ba", "4e", 0.2475, 0.0638, 0.4175], ["Ba", "4e", 0.2505, 0.7477, 0.7472], ["Ta", "4e", 0.2163, 0.0624, 0.8508], ["Ta", "4e", 0.2757, 0.0682, 0.6527], ["Se", "4e", -0.0006, 0.0232, 0.2501], ["Se", "4e", 0.0073, 0.652, 0.5808], ["Se", "4e", 0.0084, 0.1932, 0.6175], ["Se", "4e", 0.195, 0.5841, 0.0703], ["Se", "4e", 0.2467, 0.2304, 0.7553], ["Se", "4e", 0.3185, 0.5787, 0.4385], ["Se", "4e", 0.4624, 0.21, 0.8798], ["Se", "4e", 0.4954, 0.5136, 0.2566], ["Se", "4e", 0.4897, 0.1611, 0.5816]], "relaxed_in": "r²SCAN+rVV10", "starting_structure": "a measured one from the Crystallography Open Database"}, "ground_state": {"method": "r²SCAN+rVV10", "program": "dft", "energy_above_hull_meV_per_atom": 0, "magnetic_order": "none"}, "notes_on_the_results": {"notes": ["With spin–orbit coupling the conduction bottom is at a point near k = (0, 0, 0.25), so the electrons' masses may differ from these."]}, "run_times": {"this_property": ["r²SCAN+rVV10 single point with band energies, 7 runs (56 atoms, 6 k-points): from 18 s (bands at 1 k-point) to 10 min (bands at 320 k-points) on 16 vCPUs (AMD EPYC), summing to 39 min.", "BoltzTraP2, band interpolation and Boltzmann transport (56 atoms, 21 bands, 531 irreducible k-points): 11 s on 4 vCPUs (AMD EPYC).", "Together these used 10 vCPU-hours."]}}